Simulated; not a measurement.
{"formula": "Ag(C4H4N2)(NO2)", "space_group": "C2/c", "property": "Seebeck coefficient against doping and temperature", "of": {"carriers": "electrons"}, "method": {"name": "Boltzmann equation at a constant relaxation time, on r²SCAN's bands with spin–orbit coupling and without rVV10", "program": "The DFT code and BoltzTraP2 26.3.1", "known_error": "In our only tests with gaps over 1 eV in r²SCAN, on three oxides and TiCoSb, whose gaps reach 2.2 eV, it fell short of all 14 measured coefficients, typically by a third."}, "notes": ["BoltzTraP2 interpolated the bands from 135 k-points that symmetry leaves distinct, and misses further points near the edges by about 1 meV.", "Each mass is that of one parabolic band with as many electrons and the same conductivity or Seebeck coefficient.", "The values without an axis are for grains of all orientations side by side. In so low a symmetry the axes are the conductivity's principal ones, which are found anew at each doping and temperature.", "While one sign of carrier conducts, the coefficient depends on how the relaxation time changes with energy, and not on its length. The second set of values has scattering in proportion to the density of states, which in doped crystals missed measurements by more, nearly always falling short, and sometimes had the wrong sign.", "Doping only moves the Fermi level in the static crystal's bands, which is crude at 10²¹ per cm³. Phonon drag and polarons are left out, and whether the crystal can be so doped or so heated isn't calculated.", "The remaining notes are on the crystal's structure and ground state.", "Another structure of this formula may hold other molecules, as an isomer does, and then isn't a form of the same compound.", "r²SCAN+rVV10 puts Cu's and Ag's filled d levels too high, so such a compound's gap is typically 0.6 to 1.1 eV too narrow, and can close."], "caution": "Some of these results are doubtful; see the notes after them.", "values": {"net_doping_per_cm3": [1e+18, 1e+19, 1e+20, 1e+21], "seebeck_coefficient_microvolt_per_K": {"300 K": [-543, -347, -166, -72], "600 K": [-659, -462, -271, -120], "900 K": [-724, -526, -330, -152]}, "seebeck_coefficient_with_scattering_by_density_of_states_microvolt_per_K": {"300 K": [-480, -284, -107, 12], "600 K": [-575, -377, -185, -28], "900 K": [-638, -440, -245, -70]}, "seebeck_coefficient_by_axis_microvolt_per_K": {"best conducting": {"300 K": [-547, -351, -170, -64], "600 K": [-655, -458, -266, -104], "900 K": [-710, -512, -316, -130]}, "second": {"300 K": [-546, -349, -170, -88], "600 K": [-674, -476, -286, -138], "900 K": [-740, -542, -347, -166]}, "third": {"300 K": [-535, -338, -156, -64], "600 K": [-650, -452, -262, -123], "900 K": [-726, -528, -334, -165]}}, "conductivity_over_relaxation_time_1e18_per_ohm_m_s": {"300 K": [0.018, 0.18, 1.7, 11], "600 K": [0.013, 0.13, 1.3, 9.4], "900 K": [0.0098, 0.098, 0.95, 7.7]}, "conductivity_over_relaxation_time_by_axis_1e18_per_ohm_m_s": {"best conducting": {"300 K": [0.023, 0.23, 2.2, 15], "600 K": [0.018, 0.18, 1.7, 12], "900 K": [0.012, 0.12, 1.2, 9.2]}, "second": {"300 K": [0.015, 0.15, 1.4, 11], "600 K": [0.012, 0.12, 1.2, 9.6], "900 K": [0.0096, 0.096, 0.94, 8.1]}, "third": {"300 K": [0.015, 0.15, 1.3, 7.4], "600 K": [0.01, 0.1, 0.96, 6.6], "900 K": [0.0074, 0.073, 0.71, 5.7]}}, "undoped_seebeck_coefficient_microvolt_per_K": {"900 K": -440}, "undoped_seebeck_coefficient_with_scattering_by_density_of_states_microvolt_per_K": {"900 K": -750}, "undoped_seebeck_coefficient_by_axis_microvolt_per_K": {"best conducting": {"900 K": 115}, "second": {"900 K": -824}, "third": {"900 K": -766}}, "undoped_conductivity_over_relaxation_time_1e18_per_ohm_m_s": {"900 K": 0.0002}, "undoped_conductivity_over_relaxation_time_by_axis_1e18_per_ohm_m_s": {"best conducting": {"900 K": 0.00024}, "second": {"900 K": 0.00021}, "third": {"900 K": 0.00017}}, "undoped_carriers_of_each_sign_per_cm3": {"900 K": 1.5e+16}, "fermi_level_above_the_conduction_band_bottom_eV": {"300 K": [-0.1, -0.04, 0.04, 0.17], "600 K": [-0.27, -0.15, -0.02, 0.14], "900 K": [-0.47, -0.29, -0.11, 0.1]}, "conductivity_mass_in_electron_masses": {"300 K": [1.6, 1.6, 1.7, 2.5], "600 K": [2.1, 2.1, 2.2, 3.0], "900 K": [2.9, 2.9, 3.0, 3.7]}, "seebeck_mass_in_electron_masses": {"300 K": [1.5, 1.5, 1.5, 2.5], "600 K": [1.8, 1.8, 1.9, 2.3], "900 K": [2.0, 2.0, 2.0, 2.1]}, "highest_power_factor_over_relaxation_time_1e10_W_per_m_K2_s": {"300 K": 5.8, "600 K": 14, "900 K": 18}, "doping_at_that_power_factor_per_cm3": {"300 K": 1e+21, "600 K": 7e+20, "900 K": 7e+20}, "seebeck_coefficient_at_that_power_factor_microvolt_per_K": {"300 K": -72, "600 K": -141, "900 K": -174}, "with_a_coefficient_of_at_least_100_microvolt_per_K": {"highest_power_factor_over_relaxation_time_1e10_W_per_m_K2_s": {"300 K": 4.8}, "doping_at_that_power_factor_per_cm3": {"300 K": 2e+20}, "seebeck_coefficient_at_that_power_factor_microvolt_per_K": {"300 K": -120}}, "gap_of_these_bands_eV": 1.69}, "structure": {"cell": {"a": 12.072, "b": 7.891, "c": 6.026, "beta": 96.54}, "sites": [["Ag", "4e", 0, 0.035, 0.25], ["C", "8f", 0.1676, 0.335, 0.3814], ["C", "8f", 0.242, 0.0815, 0.5049], ["O", "8f", 0.0736, 0.2503, 0.8648], ["N", "4e", 0, 0.6651, 0.25], ["N", "8f", 0.1598, 0.1663, 0.3865], ["H", "8f", 0.101, 0.4051, 0.2865], ["H", "8f", 0.2359, 0.0554, 0.0088]], "relaxed_in": "r²SCAN+rVV10", "starting_structure": "a measured one from the Crystallography Open Database"}, "ground_state": {"method": "r²SCAN+rVV10", "program": "dft", "energy_above_hull_meV_per_atom": 469, "magnetic_order": "none"}, "notes_on_the_results": {"notes": ["The bands have a gap of 1.69 eV, against a gap of 1.70 eV without spin–orbit coupling.", "Within 0.3 eV of their bottom, the conduction bands have minima at the zone-boundary point k = (1, 0, 0) (one valley). Here k is in the reciprocal axes of the conventional cell. Valleys with a barrier of under 15 meV between them count as one.", "The undoped values hang on the gap, and the coefficient above all on the assumption that electrons and holes have the same relaxation time. At 900 K they hold only for a perfect crystal, since a real one's defects can outnumber so few carriers. At 900 K the coefficient can be tens of μV/K off, since the sums count no state over 18 kT from the Fermi level. At 300 and 600 K the gap is too wide for the sums to give them.", "The highest power factor is sought among the dopings of 10¹⁷ to 10²¹ per cm³ that give the coefficient the carriers' own sign, and leave the Fermi level within 0.5 eV of the gap. At 300 K it is still rising at one of those limits. At 300 K its coefficient is under 100 μV/K in size, so the carriers' own conduction of heat would leave a poor thermoelectric.", "The remaining notes are on the crystal's structure and ground state.", "Its volume ends 7% smaller than in the measured structure from which it began.", "Another structure of this formula, a measured one (COD 7201960) in space group Pca2_1, lies 219 meV per atom below the crystal."]}, "run_times": {"this_property": ["r²SCAN single point (28 atoms, 32 k-points): 11 s on 4 vCPUs (AMD EPYC).", "r²SCAN single point (28 atoms, 126 k-points): 10 s on 16 vCPUs (AMD EPYC).", "r²SCAN single point with band energies (28 atoms, 32 k-points, bands at 79 k-points): 12 s on 16 vCPUs (AMD EPYC).", "r²SCAN single point with band energies (28 atoms, 32 k-points, bands at 5 k-points): 11 s on 4 vCPUs (AMD EPYC).", "r²SCAN+SOC single point with band energies, 2 runs (28 atoms, 32 k-points): 22 s (bands at 40 k-points) and 44 s (bands at 127 k-points) on 16 vCPUs (AMD EPYC).", "BoltzTraP2, band interpolation and Boltzmann transport (28 atoms, 9 bands, 135 irreducible k-points): 3 s on 4 vCPUs (Intel Xeon).", "BoltzTraP2, band interpolation and search for valleys (28 atoms, 9 bands, 135 irreducible k-points): 2 s on 4 vCPUs (Intel Xeon).", "Together these used 25 vCPU-minutes."]}}